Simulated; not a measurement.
{"formula": "La7CoAu2", "space_group": "C2/c", "property": "relaxed structure and formation energy", "method": {"name": "r²SCAN", "program": "our DFT code", "known_error": "On alloys and other crystals with few anions or none in our tests, it missed measured formation enthalpies by 0.05 eV per atom and volumes by 1.5% on average. Its competing phases and elements may have used any of our builds. Put on one zero, their energies agreed within 0.13 meV per atom in nine of ten, but about one magnetic run in fifty ended in another state."}, "notes": ["A learned potential took the relaxation's first steps, and DFT finished it. No distortion of lower symmetry was looked for, except any that an order of spins or orbitals brings, so the crystal may be unstable against one.", "The values with spin–orbit coupling rest on a further run, with no atom moved. All the others leave it out. In our tests on six compounds, our DFT code and VASP differed by 0.01 eV per atom on average in the coupling's effect on the formation energy.", "The hull is built from a list of measured and predicted phases of these elements, in the same method. Most of those were relaxed by a learned potential and then loosely by DFT, which in a few left the potential's cell as it was.", "In our tests the cohesive energies of 22 transition metals missed by 0.4 eV per atom on average, and a compound carries its elements' errors in proportion.", "The states at the Fermi level are averaged over about 0.1 eV.", "A label such as La1 counts that element's sites, in the structure's order.", "The formation energy is relative to double hcp La, ferromagnetic fcc Co (lower in r²SCAN than its usual form) and fcc Au.", "Our list of phases has no other structure of this formula, so none was compared.", "r²SCAN puts the magnetic metals Cr, Fe and Co too low in energy beside many of their compounds, so one that has been made can seem unstable, most of all where that element is among its competing phases. In our tests, the formation energies of CoSb, Co₂P, Zr₂Co, HfCo₂, FeGe, FeSi and Cr₃Si lay about 0.1 to 0.2 eV per atom above measured ones, but those of Pt's alloys with Cr or Fe (CrPt₃, FePt, FePt₃ and Fe₃Pt) lay about as far below."], "values": {"formation_energy_eV_per_atom": -0.31, "energy_above_hull_meV_per_atom": 90, "cohesive_energy_eV_per_atom": 4.22, "band_gap_eV": 0.0, "states_at_fermi_level_per_eV_per_atom": 1.0, "unenhanced_sommerfeld_coefficient_mJ_per_K2_per_mol_of_atoms": 2.35, "density_g_per_cm3": 8.13, "volume_Å3_per_atom": 29.12, "magnetic_order": "none", "formation_energy_with_spin_orbit_eV_per_atom": -0.321, "band_gap_with_spin_orbit_eV": 0.0, "states_at_fermi_level_with_spin_orbit_per_eV_per_atom": 1.0, "dimensions_of_bonding": 3, "is_polar": false, "nearest_neighbours_Å": {"La–Co": 2.48, "La–Au": 3.04}, "neighbours": {"La1": "4 Au (2 at 3.14 and 2 at 3.82 Å), 8 La at 3.52 to 3.93 Å and 1 Co at 3.64 Å", "La2": "2 Co at 3.13 and 3.62 Å, 3 Au (1 at 3.24, 1 at 3.41 and 1 at 3.81 Å) and 10 La at 3.36 to 4.00 Å", "La3": "1 Co at 2.93 Å, 2 Au at 3.04 and 3.22 Å and 8 La at 3.34 to 3.99 Å", "La4": "1 Co at 2.48 Å, 10 La at 3.23 to 4.11 Å and 3 Au (1 at 3.38, 1 at 3.42 and 1 at 3.48 Å)", "Co": "9 La (2 at 2.48, 4 at 2.93 to 3.13 and 3 at 3.62 to 3.64 Å, the nearest two 148° apart)", "Au": "10 La at 3.04 to 3.82 Å"}, "lowest_mixture_of_other_formulas": [{"formula": "La2Au", "space_group": "Pnma", "share_of_atoms": 0.6, "formation_energy_eV_per_atom": -0.632, "structure_is_from": "the Materials Project"}, {"formula": "La4Co", "space_group": "I4_1/amd", "share_of_atoms": 0.333, "formation_energy_eV_per_atom": -0.05, "structure_is_from": "Alexandria"}, {"formula": "LaCo", "space_group": "P6_3/mmc", "share_of_atoms": 0.067, "formation_energy_eV_per_atom": -0.07, "structure_is_from": "our own calculations"}], "energy_above_that_mixture_meV_per_atom": 90}, "structure": {"cell": {"a": 15.844, "b": 8.735, "c": 10.926, "beta": 129.62}, "sites": [["La", "4e", 0, 0.0542, 0.25], ["La", "8f", 0.0796, 0.3027, 0.0863], ["La", "8f", 0.15, 0.2942, 0.7949], ["La", "8f", 0.1824, 0.3917, 0.4953], ["Co", "4e", 0, 0.4711, 0.25], ["Au", "8f", 0.1693, 0.0414, 0.6231]], "relaxed_in": "r²SCAN", "before_relaxation": {"source": "a calculated one from the Alexandria database", "space_group": "C2/c", "cell": {"a": 15.769, "b": 8.766, "c": 10.909, "beta": 128.95}, "sites": [["La", "4e", 0, 0.0552, 0.25], ["La", "8f", 0.0816, 0.3082, 0.0919], ["La", "8f", 0.1477, 0.2911, 0.7969], ["La", "8f", 0.1851, 0.3899, 0.5025], ["Co", "4e", 0, 0.4763, 0.25], ["Au", "8f", 0.1694, 0.0376, 0.6217]]}}, "notes_on_the_results": {"notes": ["No lower state came from starting with parallel or opposed spins. The relaxation ended with a net 0.30 μB in its cell of 20 atoms, which counts as only a trace, so the final run had no spin."]}, "run_times": {"relaxation_and_ground_state": ["The learned potential PET-OMat, first guess at the structure, which DFT may not use (20 atoms): 12 s on 4 vCPUs (Intel Xeon).", "Our DFT code, r²SCAN single point (20 atoms, 18 k-points, spin-polarised): 2.8 min on 4 vCPUs (Intel Xeon).", "Our DFT code, r²SCAN single point, 13 runs (20 atoms): from 16 s (72 k-points, light settings) to 6.1 min (72 k-points, spin-polarised, light settings) on 16 vCPUs (Intel Xeon), summing to 29 min.", "Our DFT code, r²SCAN relaxation, 2 runs (20 atoms, 72 k-points, spin-polarised, 8 steps): 5.1 to 6.8 min each on 16 vCPUs (Intel Xeon).", "Our DFT code, r²SCAN single point with band energies (20 atoms, 96 k-points, bands at 106 k-points): 78 s on 16 vCPUs (Intel Xeon).", "Our DFT code, r²SCAN single point with density of states (20 atoms, 45 k-points, 360-point k-mesh for the density of states): 82 s on 16 vCPUs (Intel Xeon).", "Our DFT code, r²SCAN+SOC single point with density of states (20 atoms, 45 k-points, 360-point k-mesh for the density of states): 4.0 min on 16 vCPUs (Intel Xeon).", "Together these used 13 vCPU-hours."]}}